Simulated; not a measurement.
{"formula": "La4RhPSe2", "space_group": "P2/m", "property": "optical response and colour of a metal", "method": {"name": "r²SCAN+rVV10", "program": "dft", "known_error": "In our tests on 21 metals, its reflectance near 633 nm missed the measured one by 4 percentage points in the median, but by 19 to 28 in copper, TiN and AuAl₂, and in an earlier test by 38 in VN."}, "notes": ["The spectrum is that of independent particles, without local fields or spin–orbit coupling. The free electrons' damping isn't calculated, but taken as 0.1 eV. The transitions between bands are smeared by 0.1 eV, and their lifetimes, which would smooth peaks and dips, are left out.", "A reflectance is a flat surface's at normal incidence, and the colour is that of its mirror reflection in daylight. They and ε are means over polarisations. The film is free-standing and has that mean ε, and the sunlight is AM1.5G. The sphere is far smaller than the wavelength, and a value for a range is a mean over photon energy.", "r²SCAN+rVV10 misplaces the f levels of La, so the transitions from or to them are unreliable.", "The lowest plasmon is taken as the first energy at which ε₁ rises through zero with an ε₂ under 2, or under 5 if that zero is sharp. The strongest peak of energy loss can lie far higher. Over 8 eV ε₁ often grazes zero, so the plasmon can be many eV wide, and another zero could have counted. Its energy hasn't been tested against measurement."], "structure": {"cell": {"a": 7.396, "b": 4.223, "c": 7.483, "beta": 107.96}, "sites": [["La", "2m", 0.2476, 0, 0.7727], ["La", "2n", 0.244, 0.5, 0.2337], ["Rh", "1a", 0, 0, 0], ["P", "1e", 0.5, 0.5, 0], ["Se", "1f", 0, 0.5, 0.5], ["Se", "1g", 0.5, 0, 0.5]], "relaxed_in": "r²SCAN+rVV10", "starting_structure": "a calculated one from the Alexandria database"}, "values": {"unscreened_plasma_energy_of_free_electrons_eV": 2.23, "least_unscreened_plasma_energy_over_polarisations_eV": 1.43, "polarisation_of_plasmon_and_onset": "in the direction in which the crystal conducts best", "lowest_plasmon_eV": 11.69, "interband_onset_eV": null, "reflectance_percent": {"450 nm": 36, "550 nm": 34, "633 nm": 33, "650 nm": 33}, "permittivity_at_633_nm": {"ε1": 9.5, "ε2": 7.3}, "interband_ε2": {"0.5 eV": 32, "0.75 eV": 13, "1 eV": 6.6, "1.25 eV": 4.1, "1.5 eV": 4.1, "2 eV": 7.5, "3 eV": 9.0, "5 eV": 8.5}, "colour_CIELAB": {"L*": 64, "a*": 1, "b*": -3, "C*": 3}, "sunlight_absorbed_by_an_opaque_piece_percent": 65, "daylight_through_a_10_nm_film_percent": 44, "width_of_hyperbolic_range_eV": 0.0, "absorption_of_a_small_sphere_in_water_um2_per_um3": {"400 to 700 nm": 12, "700 to 1350 nm": 8.7}, "mean_interband_ε2_from_800_to_2500_nm": 10}, "ground_state": {"method": "r²SCAN+rVV10", "program": "dft", "energy_above_hull_meV_per_atom": 81, "magnetic_order": "none"}, "notes_on_the_results": {"notes": ["The free electrons' plasma energy is 2.23 eV (2.9 along b, 2.2 at 48° from a and 1.4 at 30° from c). The plasmon is given for light polarised in the direction in which the crystal conducts best. That polarisation's ε₁ first rises through zero at 1.22 eV, but with an ε₂ of 4.5 that is too damped to count as a plasmon. With such a loss a zero counts only if its width is under a fifth of its energy, and this one's width is 0.43 eV. The lowest zero that is sharp, or has little loss, is the plasmon at 11.69 eV.", "Up to 8 eV, the mean ε₂ of the transitions between bands has local peaks of 10 at 2.8 eV and 10 at 4.6 eV. For light polarised in the direction in which the crystal conducts best, the ε₂ of the transitions between bands is already over 1 at 0.3 eV, the lowest energy that is looked at, so no onset is given. A clear window, in which it stays under 1 just above the plasmon, is looked for only where the plasmon lies under 5 eV.", "At 633 nm, depending on the polarisation, the reflectance runs from 31 to 37%, a contrast of 6 points.", "Between 0.5 and 5 eV, a small sphere of it in water absorbs with its most prominent peak at 1.08 eV, where its cross-section for each volume is 17 μm² per μm³ and ε is −2.2 + 3.9i for the polarisation that absorbs most. By 5 eV that cross-section has risen further, to 42. The sphere's plasmon needs ε₁ near −3.5 and a small ε₂.", "From 0.3 eV, the lowest energy that is looked at, to 1.22 eV, ε₁ is negative for one polarisation and positive for another, and that is the widest of several such stretches. But to count as hyperbolic it has to be larger in size than ε₂ in both, and no such range is 0.05 eV wide. Within that stretch it comes nearest at 1.03 eV, where ε is −4.1 + 4.8i at 51° from a and 5.6 + 6.7i at 34° from c."]}, "run_times": {"this_property": ["r²SCAN+rVV10 single point with independent-particle optics (8 atoms, 250 k-points, 164 bands, k·p interpolation between the k-points): 50 s on 16 vCPUs (AMD EPYC)."]}}